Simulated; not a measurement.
{"formula": "La2Pd6Si3", "space_group": "P-62m", "property": "plasma frequency and Fermi velocity", "method": {"name": "r²SCAN", "program": "The DFT code and BoltzTraP2 26.3.1", "known_error": "In our tests on 28 metals, its plasma frequencies missed the measured ones by 13% in the median and were mostly too high, most of all in the magnets Fe and FeSn, at 1.7 and 2.6 times the measured."}, "notes": ["BoltzTraP2 interpolated the bands from 231 irreducible k-points. The sums over the Fermi surface are at 300 K, without spin–orbit coupling. The plasma frequency is Drude's, unscreened. All electrons are taken to have one mean free path λ, which isn't calculated. Correlations that make electrons heavier are left out."], "structure": {"cell": {"a": 7.373, "c": 4.371}, "sites": [["La", "2c", "1/3", "2/3", 0], ["Pd", "3f", 0.2112, 0, 0], ["Pd", "3g", 0.6897, 0, 0.5], ["Si", "3g", 0.357, 0, 0.5]], "relaxed_in": "r²SCAN", "starting_structure": "a calculated one from the Alexandria database"}, "values": {"plasma_frequency_eV": 3.17, "rms_fermi_velocity_1e5_m_per_s": 3.4, "resistivity_times_mean_free_path_1e-16_ohm_m2": 20.6, "lowest_plasma_frequency_eV": 3.11, "highest_plasma_frequency_eV": 3.29, "resistivity_times_mean_free_path_along_best_axis_1e-16_ohm_m2": 16.7, "resistivity_times_mean_free_path_along_worst_axis_1e-16_ohm_m2": 23.3}, "ground_state": {"method": "r²SCAN", "program": "dft", "energy_above_hull_meV_per_atom": 57, "magnetic_order": "none"}, "notes_on_the_results": {"notes": ["The plasma frequency is 3.11 eV in the ab plane and 3.29 along c, with a root mean square of 3.17. On their own k-mesh, these sums have 0.62 states per eV and atom at the Fermi level.", "The resistivity times λ is 23.3 × 10⁻¹⁶ Ω m² in the ab plane and 16.7 along c, with a harmonic mean of 20.6."]}, "run_times": {"this_property": ["r²SCAN single point with band energies (11 atoms, 243 k-points, bands at 48 k-points): 29 s on 4 vCPUs (AMD EPYC).", "r²SCAN single point with band energies, 4 runs (11 atoms, 243 k-points): from 10 s (bands at 96 k-points) to 44 s (bands at 320 k-points) on 16 vCPUs (AMD EPYC), summing to 2.0 min.", "BoltzTraP2, band interpolation and Boltzmann transport, 3 runs (11 atoms, 5 bands): from 4 s (48 irreducible k-points) to 5 s (231 irreducible k-points) on 4 vCPUs (AMD EPYC), summing to 13 s.", "Together these used 34 vCPU-minutes."]}}